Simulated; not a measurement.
{"formula": "Co2MnSi", "space_group": "Fm-3m", "property": "dilute substitutional solute", "of": {"solute": "Mg"}, "method": {"name": "r²SCAN supercell, relaxed in a fixed cell and corrected for its strain", "program": "dft", "known_error": "In pure non-magnetic metals, plain r²SCAN missed 22 measured heats of solution by 0.13 eV on average and up to 0.5, 32 changes of volume by 0.6 Å³ and up to 3.8, with transition metals' the worst, and 18 bindings with a vacancy by 0.07 eV and up to 0.2, and all three heats at saturation were 0.3 to 0.7 eV too high; no compound was checked; no magnet was checked in this functional."}, "notes": ["One atom of Mg took the place of one of Mn or Si or Co in a ferromagnetic supercell of 64 atoms that repeats every 9.7 Å, and the atoms were relaxed in the fixed cell. Each of three unlike sites was calculated.", "No site between the atoms was calculated. Each relaxation kept its starting symmetry, so a lower form with less would have been missed. Zero-point motion and the entropy of vibrations are left out.", "The remaining notes are on the crystal's structure and ground state.", "r²SCAN can give a metal moments that are too large, or that the real one lacks, and can choose the wrong order."], "structure": {"cell": {"a": 5.584}, "sites": [["Co", "8c", 0.25, 0.25, 0.25], ["Mn", "4a", 0, 0, 0], ["Si", "4b", 0.5, 0.5, 0.5]], "relaxed_in": "r²SCAN", "starting_structure": "a calculated one from the Materials Project"}, "values": {"replaces": "Mn", "heat_of_solution_from_its_element_eV": 0.25, "chemical_potential_of_the_replaced_atom_for_that_heat_from_its_element_eV": -1.0, "heat_of_solution_at_saturation_eV": 0.37, "change_of_volume_Å3_per_solute_atom": 1.0}, "ground_state": {"method": "r²SCAN", "program": "dft", "energy_above_hull_meV_per_atom": 0, "magnetic_order": "ferromagnetic"}, "notes_on_the_results": {"notes": ["Its heat of solution on Mn is 0.25 eV, counted from hcp Mg (space group P6_3/mmc). That is for the growth of the host that favours the solute most, with a chemical potential, counted from the element at 0 K, of −1.00 eV for Mn, in equilibrium with elemental Co and solid CoSi from the Materials Project. It would be 0.92 eV on Si and 1.63 eV on Co, in the growth that favours each. So those differences aren't site preferences. In a growth in which the host is poorest in Mn, the Mg prefers the site of Mn to that of Si by 1.22 eV. In a growth in which the host is poorest in Si, the Mg prefers the site of Mn to that of Si by 0.12 eV. In a growth in which the host is poorest in Co, the Mg prefers the site of Mn to that of Co by 0.80 eV. At saturation the heat on Mn is 0.37 eV, with chemical potentials, counted from the elements at 0 K, of 0.00 eV for Mg and −0.89 eV for Mn, in equilibrium with solid CoSi from the Materials Project and solid Mg₂Co₃Si (structure by analogy). That heat depends on how stable solid Mg₂Co₃Si really is, for which only a predicted structure was used. The higher that is, the less dissolves.", "Relaxing moves the nearest atoms: 8 Co by 0.04 Å outwards on average; 6 Si by under 0.01 Å on average. By the cell's stress and the host's bulk modulus, each atom of Mg would swell the crystal by 1.0 Å³, or 10% of a mean atom's volume. The Mg has next to no moment. It changes the crystal's net moment by −5.00 μB."]}, "run_times": {"this_property": ["Choice of a supercell: 2 s on 16 vCPUs (Intel Xeon).", "r²SCAN single point, 3 runs (4 atoms, 3,456 k-points, spin-polarised): 6 to 8 s each on 4 vCPUs (AMD EPYC), summing to 21 s.", "r²SCAN single point, 3 runs (64 atoms, 6×6×6 k-mesh, spin-polarised): 91 s to 2.7 min each on 16 vCPUs (AMD EPYC), summing to 5.8 min.", "r²SCAN relaxation in a fixed cell, 6 runs (64 atoms, 3×3×3 k-mesh, spin-polarised): from 29 s (3 steps) to 50 s (4 steps) on 16 vCPUs (AMD EPYC), summing to 4.0 min.", "Together these used 2.6 vCPU-hours.", "Its runs, timed or not, include those on the perfect crystal, but not any shared ones behind its elements' energies and its competing phases."]}}